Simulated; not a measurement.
{"formula": "YIr4B4", "space_group": "P4_2/n", "property": "Seebeck coefficient against doping and temperature", "of": {"carriers": "electrons"}, "method": {"name": "Boltzmann equation at a constant relaxation time, on r²SCAN's bands with spin–orbit coupling", "program": "The DFT code and BoltzTraP2 26.3.1", "known_error": "In our tests on six undoped semimetals at 300 K, it had the wrong sign in four, and missed the measured coefficients by 9 to 177 μV/K. In later tests with the DFT code on ScAs and WSi₂, whose bands overlap by over 1 eV, it had the right signs, and missed their small coefficients by up to 7 μV/K. Our only test on a doped crystal whose bands overlap by over 0.1 eV in r²SCAN was Cu₃SbSe₄, which is really a semiconductor, and there it missed measured coefficients by up to 340 μV/K."}, "notes": ["Each mass is that of one parabolic band with as many electrons and the same conductivity or Seebeck coefficient. Those are of the electrons alone, and count the undoped crystal's own among them. The Seebeck mass is null where no such band was found.", "The values without an axis are for grains of all orientations side by side.", "While one sign of carrier conducts, the coefficient depends on how the relaxation time changes with energy, and not on its length. The second set of values has scattering in proportion to the density of states, which in doped crystals missed measurements by more, nearly always falling short, and sometimes had the wrong sign. Among undoped semimetals it had the measured sign in CoSi, NbP, NbAs, TaAs and ScAs, but on r²SCAN's bands not in Fe₂VAl.", "Doping only moves the Fermi level in the static crystal's bands, which is crude at 10²¹ per cm³. Phonon drag and polarons are left out, and whether the crystal can be so doped or so heated isn't calculated."], "caution": "Some of these results are doubtful; see the notes after them.", "structure": {"origin_choice": 2, "cell": {"a": 7.604, "c": 3.961}, "sites": [["Y", "2a", 0.25, 0.25, 0.25], ["Ir", "8g", 0.0894, 0.6408, 0.1378], ["B", "8g", 0.0274, 0.9072, 0.1396]], "relaxed_in": "r²SCAN", "starting_structure": "a calculated one from the Materials Project"}, "values": {"net_doping_per_cm3": [1e+18, 1e+19, 1e+20, 1e+21], "seebeck_coefficient_microvolt_per_K": {"300 K": [9, 9, 10, 10], "600 K": [10, 10, 10, 11], "900 K": [13, 13, 13, 12]}, "seebeck_coefficient_with_scattering_by_density_of_states_microvolt_per_K": {"300 K": [1, 1, 0, -3], "600 K": [1, 1, 1, 0], "900 K": [-2, -2, -1, 1]}, "seebeck_coefficient_by_axis_microvolt_per_K": {"a": {"300 K": [-3, -3, -3, -6], "600 K": [-16, -16, -16, -19], "900 K": [-26, -27, -27, -28]}, "c": {"300 K": [14, 14, 15, 19], "600 K": [22, 22, 23, 28], "900 K": [32, 32, 32, 35]}}, "conductivity_over_relaxation_time_1e18_per_ohm_m_s": {"300 K": [100, 100, 100, 92], "600 K": [98, 98, 97, 93], "900 K": [97, 97, 96, 94]}, "conductivity_over_relaxation_time_by_axis_1e18_per_ohm_m_s": {"a": {"300 K": [46, 46, 46, 47], "600 K": [46, 46, 47, 49], "900 K": [47, 47, 48, 50]}, "c": {"300 K": [210, 210, 210, 180], "600 K": [200, 200, 200, 180], "900 K": [200, 200, 190, 180]}}, "undoped_seebeck_coefficient_microvolt_per_K": {"300 K": 9, "600 K": 10, "900 K": 13}, "undoped_seebeck_coefficient_with_scattering_by_density_of_states_microvolt_per_K": {"300 K": 1, "600 K": 1, "900 K": -2}, "undoped_seebeck_coefficient_by_axis_microvolt_per_K": {"a": {"300 K": -3, "600 K": -16, "900 K": -26}, "c": {"300 K": 14, "600 K": 22, "900 K": 32}}, "undoped_conductivity_over_relaxation_time_1e18_per_ohm_m_s": {"300 K": 100, "600 K": 98, "900 K": 97}, "undoped_conductivity_over_relaxation_time_by_axis_1e18_per_ohm_m_s": {"a": {"300 K": 46, "600 K": 46, "900 K": 47}, "c": {"300 K": 210, "600 K": 200, "900 K": 200}}, "undoped_carriers_of_each_sign_per_cm3": {"300 K": 3.4e+21, "600 K": 3.4e+21, "900 K": 3.4e+21}, "fermi_level_above_the_conduction_band_bottom_eV": {"300 K": [0.65, 0.65, 0.66, 0.7], "600 K": [0.66, 0.66, 0.66, 0.71], "900 K": [0.66, 0.66, 0.67, 0.71]}, "conductivity_mass_in_electron_masses": {"300 K": [2.1, 2.1, 2.1, 2.3], "600 K": [2.1, 2.1, 2.1, 2.2], "900 K": [2.1, 2.1, 2.1, 2.2]}, "seebeck_mass_in_electron_masses": {"300 K": [null, null, null, null], "600 K": [0.4, 0.4, 0.4, 0.5], "900 K": [0.6, 0.6, 0.61, 0.66]}, "overlap_of_these_bands_eV": 1.24}, "ground_state": {"method": "r²SCAN", "program": "dft", "energy_above_hull_meV_per_atom": 0, "magnetic_order": "none"}, "notes_on_the_results": {"notes": ["The undoped crystal's own electrons and holes change the coefficient by 10 μV/K or more up to 10²¹ per cm³ at 300 K, up to 10²¹ at 600 K and up to 10²¹ at 900 K, and the second set's often at heavier doping and lower temperature too. Those values, of which some even have their sign reversed, hang on the overlap, and on giving electrons and holes the same relaxation time. r²SCAN can close a real gap. HSE06 gives these bands no gap.", "The bands have an overlap of 1.24 eV, against an overlap of 1.41 eV without spin–orbit coupling. A narrow gap or an overlap can change much with the method, and these results with it.", "Within 0.3 eV of their bottom, the conduction bands have minima at Z (one valley) and at R (2 valleys, 0.11 eV higher). Valleys with a barrier of under 15 meV between them count as one.", "BoltzTraP2 interpolated the bands from 718 k-points that symmetry leaves distinct, and misses further points in and around the overlap by about 2 meV.", "If the real crystal has a gap, even HSE06 may leave it too narrow or closed, since the structure was relaxed without one, which can move the bonds that set it.", "The undoped values hang on the overlap, and the coefficient above all on the assumption that electrons and holes have the same relaxation time. At 900 K the two sets disagree even in its sign, so the bands alone don't settle it.", "No doping that was calculated gives the coefficient the carriers' own sign, so they have no power factor."]}, "run_times": {"this_property": ["r²SCAN+SOC single point with band energies, 6 runs (18 atoms, 216 k-points): from 31 s (bands at 30 k-points) to 72 s (bands at 136 k-points) on 16 vCPUs (AMD EPYC), summing to 5.8 min.", "BoltzTraP2, band interpolation and Boltzmann transport (18 atoms, 17 bands, 718 irreducible k-points): 17 s on 4 vCPUs (AMD EPYC).", "BoltzTraP2, band interpolation and search for valleys (18 atoms, 17 bands, 718 irreducible k-points): 12 s on 4 vCPUs (AMD EPYC).", "Together these used 94 vCPU-minutes."]}}